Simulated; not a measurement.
{"what": "The least recoil energy that knocks O off a surface, as in sputtering and in the ion step of plasma atomic layer etching", "surface": "a rearranged form of bare monoclinic ZrO₂(001)", "kick": "It's given to the O atom, along the outward normal.", "series": "Other records change the material, its ending, the modifier, its coverage, the kicked atoms or the angle.", "method": "Born–Oppenheimer molecular dynamics in plane-wave PAW DFT, with r²SCAN in VASP, a cutoff of 400 eV and no dipole correction. It has Γ alone, Gaussian smearing of 0.08 eV, whose free energy it follows, and the PAW files O and Zr_sv.", "search": "The kicked atoms are given one common velocity, and the rest start still, at 0 K. Velocity Verlet moves them on VASP's forces, with no thermostat and a time step that keeps each move under about 0.1 Å. As bonds stretch, the electrons are solved again from spin-polarised starts, and a lower state is taken. A trial near the threshold then goes back to about where that state became the lower. The energy that it still gains is added to the outward motion of the kicked atoms and their ligands. A trial ends once the leading atom has turned back, or has come clear, with whatever it carries, by 2.5 Å more than the covalent radii's sum and at least 4 Å, or by 0.8 Å less once it's over the whole slab and pulled by under 0.2 eV/Å. One that does neither in 1.6 ps or 700 steps, or that nears the slab's next image, counts as not leaving. One that is clear counts as leaving if it has energy to spare. That is its kinetic energy along the normal, less the binding that remains and the numerical drift of the total energy, of which a hot molecule, or one with atoms that weren't kicked, is charged only its rise's share. The binding comes from the slab and the fragment calculated apart, each neutral and as it stands. Kicks are tried until one that takes it off and one that doesn't lie within 6%. That assumes that a stronger kick never does less, which can fail where the atom runs into others or can take them with it. Where that seemed likely, a weaker kick was tried too.", "limits": "This is one site and one direction, and counts only the first flight. What leaves is taken to be neutral, and the electrons stay in their lowest state that was found. Their total spin is free to change, which a real flight may be too quick for, and would then cost more. There are no vibrations, which would spread the threshold, and no spin–orbit coupling, which would lower it for a heavy open-shell atom. It isn't the ion energy at which sputtering begins, since an ion passes on only part of its energy, and that has to be turned outwards.", "check_against_measurements": "Three thresholds in r²SCAN were checked against electron-beam damage. A threshold's largest part is the energy to free an atom, which was checked by 24 elements' cohesive energies, without zero-point or spin–orbit terms. In r²SCAN those are a mean of 0.36 eV (6%) off, and the differences between elements 0.51 eV (25%), of which 94% have the right sign. The three thresholds meet the marks that were set beforehand, and those differences miss theirs, of 20%. Neither check has a surface of this sort, so it's unchecked.", "slab": "Zr₃₂O₆₄, over 107 Å². The slab was cut from the bulk crystal, with 4 trilayers, of which the lowest is held. Its back is bare and relaxed. All that, and any count in its name, describes the surface as it was first made. A further search with nothing added, on learned potentials and then in DFT, found a rearranged form, which is the start here. Its energy against the first, in eV a cell, is -0.31 in r²SCAN+rVV10, -0.10 in RPBE and -0.19 in rev-vdW-DF2. Back bonds broken: 2 Zr–O. New ones: 2 Zr–O. A real surface needn't have this form. Its lattice is r²SCAN+rVV10's, from our DFT code. Its free atoms were relaxed in r²SCAN in VASP, to a largest force of 0.04 eV/Å.", "threshold_in_r²SCAN": {"eV": 12.1, "between_eV": [11.79, 12.44], "found": "as the middle of those two kicks, to within 2.7%", "the_O_leaves_just_above_it_as": "O", "ratio_to_the_frozen_removal_energy": 1.26}, "the_kicked_atoms": {"about": "In r²SCAN, before the kick. Bonds are judged by distance, up to 1.25 times the covalent radii's sum, but none is counted between a compound's cations, and only one for an H on a non-metal. Bader's charges scatter by about 0.1 e between like atoms.", "kicked_mass_Da": 16.0, "depth_of_the_O_under_the_highest_atom_Å": 1.62, "bonds_to_the_rest_Å": {"O–Zr": [2.06, 2.13, 2.2]}, "Bader_charges_e": {"the_kicked_O": -1.33, "mean_of_the_atoms_that_hold_it": {"Zr": 2.6}}, "the_slab's_gap_on_these_k_points_eV": 4.03}, "frozen_removal_energy": {"about": "The energy to take the kicked atoms far away with every atom frozen, theirs and the slab's, as single points on the r²SCAN structure. The slab and the free atoms are each neutral, and each the lowest that a few starting spins led to. The other methods start from r²SCAN's electronic states, and only rVV10 has long-range dispersion. Nothing relaxes, so it's more than a desorption energy.", "eV": {"r²SCAN": 9.58, "r²SCAN+rVV10": 9.68, "PBEsol": 9.87, "RPBE": 8.89, "HSE06": 9.26}, "the_methods": "agree that it costs energy", "spread_eV": 0.98, "spread_%_of_r²SCAN's": 10.3, "moments_in_r²SCAN_μB": {"free O": 2, "the slab that is left": 0.0}}, "trials_in_r²SCAN": [{"kick_eV": 11.79, "outcome": "the O turned back", "after_fs": 168, "steps_calculated": 100, "highest_rise_Å": 4.62, "gained_by_changes_of_spin_state_eV": 0.05, "drift_of_the_total_energy_%_of_the_kick": 1.2}, {"kick_eV": 12.44, "outcome": "O leaves", "after_fs": 101, "steps_calculated": 70, "highest_rise_Å": 5.67, "kinetic_energy_along_the_normal_eV": 0.54, "spare_eV": 0.14, "drift_of_the_total_energy_%_of_the_kick": 0.9}, {"kick_eV": 13.71, "outcome": "O leaves", "after_fs": 69, "steps_calculated": 62, "highest_rise_Å": 5.44, "kinetic_energy_along_the_normal_eV": 2.31, "binding_that_remains_eV": 0.18, "spare_eV": 2.05, "gained_by_changes_of_spin_state_eV": 0.05, "drift_of_the_total_energy_%_of_the_kick": 0.5}], "the_slowest_flight_that_left": {"about": "In r²SCAN, after the kick of 12.44 eV. The rise, the kinetic energy and the pull are along the normal, for the centre of mass of the kicked atoms with any ligands that hung on them, less any that have broken away. Their moment is that within the PAW spheres, which hold only part of it.", "columns": ["fs", "rise_Å", "kinetic_energy_eV", "the_cell's_potential_energy_eV", "pull_back_eV_per_Å", "moment_μB"], "rows": [[4.45, 0.54, 11.7, 0.77, 2.2, 0.0], [9.11, 1.08, 10.26, 2.13, 3.27, 0.0], [13.29, 1.52, 8.5, 3.67, 4.6, 0.0], [19.02, 2.05, 5.86, 5.88, 4.74, 0.38], [25.66, 2.58, 4.65, 7.02, 2.63, 0.88], [31.9, 3.02, 3.53, 7.84, 2.46, 0.94], [40.57, 3.53, 2.41, 8.82, 1.92, 1.07], [50.78, 4.03, 1.63, 9.7, 1.29, 1.21], [62.64, 4.51, 1.13, 10.18, 0.86, 1.29], [78.47, 5.04, 0.76, 10.57, 0.55, 1.33], [96.2, 5.53, 0.57, 10.62, 0.22, 1.34]], "hardest_pull_eV_per_Å": 5.22, "at_a_rise_of_Å": 1.96, "as_O_comes_clear": {"angle_from_the_normal_deg": 41, "kinetic_energy_of_its_sideways_motion_eV": 0.4, "kinetic_energy_of_the_slab_eV": 0.97, "largest_move_of_an_atom_of_the_slab_Å": 0.57}}, "least_energy_of_a_particle_that_could_give_the_kick": {"about": "By the kinematics of one elastic head-on collision, from the r²SCAN threshold. They hold only for one direct hit from behind the atom, as by an electron that has crossed a thin foil, and aren't thresholds for a plasma's ions.", "an_ion_eV": {"He": 18.9, "Ne": 12.3, "Ar": 14.8, "Kr": 22.5, "Xe": 31.3}, "an_electron_keV": 81.8}, "tests_of_the_method": {"The frozen removal energy in r²SCAN on a shifted 2×2 mesh": {"eV": 9.61, "difference_eV": 0.03, "difference_%": 0.3}}, "structure": {"about": "In Å, with atoms counted from 0.", "cell": [[10.255, 0.0, 0.0], [0.0, 10.464, 0.0], [0.0, 0.0, 24.1]], "symbols": ["O", "O", "O", "O", "O", "O", "O", "O", "Zr", "Zr", "Zr", "Zr", "Zr", "Zr", "Zr", "Zr", "O", "O", "O", "O", "O", "O", "O", "O", "O", "O", "O", "O", "Zr", "Zr", "Zr", "Zr", "O", "O", "O", "O", "O", "O", "O", "O", "Zr", "Zr", "Zr", "Zr", "O", "O", "Zr", "Zr", "Zr", "Zr", "O", "O", "O", "O", "O", "O", "O", "O", "O", "O", "O", "O", "O", "O", "Zr", "Zr", "Zr", "Zr", "O", "O", "O", "O", "O", "O", "O", "O", "Zr", "Zr", "Zr", "Zr", "O", "O", "Zr", "Zr", "Zr", "Zr", "O", "O", "O", "O", "O", "O", "O", "O", "O", "O"], "positions": [[4.068, 3.734, 2.0], [4.068, 8.966, 2.0], [9.196, 3.734, 2.0], [9.196, 8.966, 2.0], [1.314, 1.067, 2.239], [1.314, 6.299, 2.239], [6.441, 1.067, 2.239], [6.441, 6.299, 2.239], [2.827, 5.001, 2.896], [2.827, 10.234, 2.896], [7.954, 5.001, 2.896], [7.954, 10.234, 2.896], [0.121, 2.426, 3.085], [0.121, 7.658, 3.085], [5.249, 2.426, 3.085], [5.249, 7.658, 3.085], [1.55, 3.726, 3.686], [1.55, 8.958, 3.686], [6.678, 3.726, 3.686], [6.678, 8.958, 3.686], [3.697, 1.302, 3.989], [3.697, 6.534, 3.989], [8.824, 1.302, 3.989], [8.824, 6.534, 3.989], [3.964, 3.991, 4.581], [3.954, 9.221, 4.618], [0.929, 1.57, 4.968], [0.929, 6.81, 4.988], [2.52, 2.805, 5.481], [2.495, 8.065, 5.515], [4.822, 0.224, 5.826], [4.807, 5.451, 5.818], [1.236, 4.165, 6.332], [1.231, 9.396, 6.368], [3.262, 1.275, 6.714], [3.234, 6.525, 6.773], [3.656, 3.864, 7.138], [3.593, 9.072, 7.257], [0.556, 1.055, 7.669], [0.464, 6.244, 7.712], [2.125, 4.975, 8.104], [2.099, 10.233, 8.167], [4.508, 2.502, 8.496], [4.335, 7.586, 8.567], [0.652, 8.988, 9.05], [3.013, 1.306, 9.343], [2.014, 2.692, 10.805], [1.412, 8.168, 10.909], [4.139, 0.208, 11.014], [3.432, 5.638, 11.179], [2.67, 6.524, 9.459], [2.142, 4.289, 11.955], [6.109, 3.65, 9.046], [3.061, -1.253, 9.94], [3.438, 3.971, 9.748], [2.881, 1.305, 11.994], [5.367, 1.689, 10.435], [2.614, 7.134, 12.1], [5.079, 6.788, 10.477], [5.492, -0.972, 11.881], [9.091, 3.991, 4.581], [9.081, 9.221, 4.618], [6.057, 1.57, 4.968], [6.056, 6.81, 4.988], [7.648, 2.805, 5.481], [7.623, 8.065, 5.515], [9.95, 0.224, 5.826], [9.934, 5.451, 5.818], [6.364, 4.165, 6.332], [6.358, 9.396, 6.368], [8.39, 1.275, 6.714], [8.362, 6.525, 6.773], [8.784, 3.864, 7.138], [8.721, 9.072, 7.257], [5.684, 1.055, 7.669], [5.592, 6.244, 7.712], [7.252, 4.975, 8.104], [7.226, 10.233, 8.167], [9.636, 2.502, 8.496], [9.462, 7.586, 8.567], [5.779, 8.988, 9.05], [8.14, 1.306, 9.343], [7.141, 2.692, 10.805], [6.54, 8.168, 10.909], [9.266, 0.208, 11.014], [8.56, 5.638, 11.179], [7.798, 6.524, 9.459], [7.269, 4.289, 11.955], [11.237, 3.65, 9.046], [8.188, -1.253, 9.94], [8.565, 3.971, 9.748], [8.009, 1.306, 11.994], [10.495, 1.689, 10.435], [7.742, 7.134, 12.1], [10.206, 6.788, 10.477], [10.619, -0.972, 11.881]], "held_atoms": [0, 1, 2, 3, 4, 5, 6, 7, 8, 9, 10, 11, 12, 13, 14, 15, 16, 17, 18, 19, 20, 21, 22, 23], "kicked_atoms": [58], "direction_of_the_kick": [0, 0, 1], "moves_of_over_0.2_Å_by_the_end_of_the_trial_at_12.44_eV": {"Zr 40": [0.1, 0.09, 0.15], "Zr 49": [0.0, -0.06, 0.57], "O 50": [0.38, -0.1, 0.2], "O 51": [0.06, -0.07, 0.26], "O 54": [0.04, -0.06, 0.2], "O 58": [-0.74, -1.37, 5.67], "O 80": [0.05, -0.1, 0.19], "Zr 83": [0.05, 0.05, 0.22]}}, "run_times": ["r²SCAN relaxation in VASP (96 atoms): 898 s on 16 vCPUs (Intel Xeon).", "single point in VASP (r²SCAN), 6 runs (95 to 96 atoms): 238 to 2,009 s each on 16 vCPUs (AMD EPYC, Intel Xeon).", "single points of a free atom or molecule in VASP, in several spin states (r²SCAN) (1 atoms): 37 s on 16 vCPUs (AMD EPYC).", "a leg of a r²SCAN trajectory in VASP, 16 runs (96 atoms): 4,247 to 11,499 s each on 16 vCPUs (AMD EPYC, Intel Xeon).", "single points in VASP (r²SCAN, r²SCAN+rVV10, PBEsol, RPBE), 2 runs (95 to 96 atoms): 327 to 472 s each on 16 vCPUs (AMD EPYC).", "single points of a free atom or molecule in VASP, in several spin states (r²SCAN, r²SCAN+rVV10, PBEsol, RPBE) (1 atoms): 45 s on 16 vCPUs (AMD EPYC).", "r²SCAN single point in VASP, with Bader's charges by critic2 (96 atoms): 252 s on 16 vCPUs (AMD EPYC).", "single points in VASP (r²SCAN, HSE06), 2 runs (95 to 96 atoms): 1,075 to 1,389 s each on 16 vCPUs (AMD EPYC).", "single points of a free atom or molecule in VASP, in several spin states (r²SCAN, HSE06) (1 atoms): 55 s on 16 vCPUs (AMD EPYC)."]}